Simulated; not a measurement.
{"formula": "LaFeGa6", "space_group": "P4/mmm", "property": "orbital make-up of the electronic states", "method": {"name": "r²SCAN, with Löwdin's projections of the states", "program": "our DFT code", "known_error": "In our tests on 61 crystals, our DFT code and VASP agreed within 0.05 eV on a centre and 1 point on a share nine times in ten, but another choice of orbitals often changes a share by 10 to 60% of itself, and typically moves a centre by 0.1 eV, or by 0.3 for an early metal's d and 0.7 for a metal's p."}, "notes": ["Our DFT code projects the states on free atoms' orbitals, made orthogonal by Löwdin's method, and our own script averages over energy, so counts and shares are approximate.", "A shell's centre is the mean energy of the middle 80% of its filled states, over all its element's atoms, and its marks are the means around their 10% and 90% points. Its count includes its share of the bonds, so a formally empty shell has one too.", "Energies are from the Fermi level, and states are counted down to −12 eV, or −17 for La 5d, Ga 4s and Ga 4p. A shell may have gaps between its marks, so its centre is a mean and needn't be a level. Weight in a distant band can pull a mark far out, and the centre too.", "Densities of states are of both spins, and are converged to about 5%, except beside narrow peaks and in dips. Those at the Fermi level are averaged over about 0.1 eV, so beside a steep edge they take in its tail.", "The rest of the states lies in shells that aren't named, such as most elements' outer s, or in no orbital, as between the atoms. Most metals' empty p shells aren't projected on, so their neighbours' counts and shares take in part of that weight.", "The d shell of La is wide enough to take in part of the neighbours' states, so its weight in the filled states and at the Fermi level can be too high.", "The f shell of La is empty in the free atom, so its count is mixed in from other states, and its weight in the filled states and at the Fermi level depends much on the projection.", "The remaining notes are on the crystal's structure and ground state.", "r²SCAN puts the magnetic metals Cr, Fe and Co too low in energy beside many of their compounds, so one that has been made can seem unstable, most of all where that element is among its competing phases.", "r²SCAN can give a metal moments that are too large, or that the real one lacks, and can choose the wrong order."], "structure": {"cell": {"a": 4.32, "c": 7.935}, "sites": [["La", "1a", 0, 0, 0], ["Fe", "1b", 0, 0, 0.5], ["Ga", "2h", 0.5, 0.5, 0.1527], ["Ga", "4i", 0, 0.5, 0.3342]], "relaxed_in": "r²SCAN", "starting_structure": "a calculated one from the Open Quantum Materials Database"}, "values": {"filled_shells": {"La 5d": {"electrons_per_atom": 2.1, "centre_eV": -2.72, "lower_mark_eV": -7.6, "upper_mark_eV": -0.5}, "La 4f": {"electrons_per_atom": 0.2, "centre_eV": -1.41, "lower_mark_eV": -4.8, "upper_mark_eV": -0.1}, "Fe 3d": {"electrons_per_atom": 6.8, "centre_eV": -2.56, "lower_mark_eV": -4.2, "upper_mark_eV": -0.9}, "Ga 4s": {"electrons_per_atom": 1.0, "centre_eV": -6.9, "lower_mark_eV": -10.0, "upper_mark_eV": -2.7}, "Ga 4p": {"electrons_per_atom": 2.1, "centre_eV": -3.66, "lower_mark_eV": -8.4, "upper_mark_eV": -0.9}}, "states_at_the_fermi_level_per_eV_per_atom": 0.34, "mean_states_per_eV_per_atom_in_ranges_from_the_fermi_level": {"−1.5 to 0 eV": 0.42, "−0.3 to 0 eV": 0.37, "0 to 0.3 eV": 0.36, "0 to 1.5 eV": 0.45}, "shares_at_the_fermi_level_percent": {"Ga 4p": 48, "Fe 3d": 18, "La 5d": 12, "Ga 4s": 12, "La 4f": 6, "the rest": 4}, "states_at_the_fermi_level_per_eV_per_atom_of_its_element": {"La 5d": 0.34, "La 4f": 0.17, "Fe 3d": 0.48, "Ga 4s": 0.053, "Ga 4p": 0.22}}, "ground_state": {"method": "r²SCAN", "program": "our DFT code", "energy_above_hull_meV_per_atom": 16, "magnetic_order": "antiferromagnetic"}, "notes_on_the_results": {"notes": ["Within 1.5 eV of the Fermi level the density of states, per eV and atom and averaged over about 0.1 eV, is highest (0.67) at the upper end of that range. Within 1.5 eV of the Fermi level it is lowest (0.27) at −0.40 eV."]}, "run_times": {"this_property": ["Our DFT code, r²SCAN single point with density of states (16 atoms, 180 k-points, 1,089-point k-mesh for the density of states, spin-polarised): 66 s on 16 vCPUs (AMD EPYC)."]}}